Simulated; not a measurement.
{"formula": "RbCa2Ta3O10", "space_group": "P4/mmm", "property": "orbital make-up of the electronic states", "method": {"name": "r²SCAN, with Löwdin's projections of the states", "program": "our DFT code", "known_error": "In our tests on 61 crystals, our DFT code and VASP agreed within 0.05 eV on a centre and 1 point on a share nine times in ten, but another choice of orbitals often changes a share by 10 to 60% of itself, and typically moves a centre by 0.1 eV, or by 0.3 for an early metal's d and 0.7 for a metal's p."}, "notes": ["Our DFT code projects the states on free atoms' orbitals, made orthogonal by Löwdin's method, and our own script averages over energy, so counts and shares are approximate.", "A shell's centre is the mean energy of the middle 80% of its filled states, over all its element's atoms, and its marks are the means around their 10% and 90% points. Its count includes its share of the bonds, so a formally empty shell has one too.", "What a shell has below the lowest energy that is counted, as in the 2s bands of N, O and F, is left out, so its count can be short.", "Energies are from the valence-band top, and states are counted down to −12 eV, or −17 for Rb 4p. A shell may have gaps between its marks, so its centre is a mean and needn't be a level. Weight in a distant band can pull a mark far out, and the centre too.", "The shares of the highest filled and the lowest empty state are means over any states that are degenerate with them. Those within 0.3 eV can differ, since a flatter band nearby can outweigh that state.", "The rest of the states lies in shells that aren't named, such as most elements' outer s, or in no orbital, as between the atoms. Most metals' empty p shells aren't projected on, so their neighbours' counts and shares take in part of that weight.", "The empty d shell of Ca is projected on for the shares, and not for the counts.", "The d shell of Ca is wide enough to take in part of the neighbours' states, so its weight in the filled states can be too high.", "These states are calculated without spin–orbit coupling, which would split Rb 4p and Ta 5d.", "The remaining notes are on the crystal's structure and ground state.", "The gap in r²SCAN is typically 20 to 30% too narrow, by our tests."], "values": {"filled_shells": {"Rb 4p": {"electrons_per_atom": 6.0, "centre_eV": -8.82, "lower_mark_eV": -9.0, "upper_mark_eV": -8.6}, "Ta 5d": {"electrons_per_atom": 2.4, "centre_eV": -3.72, "lower_mark_eV": -5.2, "upper_mark_eV": -1.6}, "O 2p": {"electrons_per_atom": 5.0, "centre_eV": -2.31, "lower_mark_eV": -4.7, "upper_mark_eV": -0.6}}, "shares_within_0.3_eV_of_the_valence_band_top_percent": {"O 2p": 97, "Ca 3d": 1, "the rest": 1}, "shares_within_0.3_eV_of_the_conduction_band_bottom_percent": {"Ta 5d": 93, "O 2p": 3, "Ca 3d": 3, "the rest": 1}, "shares_of_the_highest_filled_state_percent": {"O 2p": 99, "the rest": 1}, "shares_of_the_lowest_empty_state_percent": {"Ta 5d": 97, "Ca 3d": 3}}, "structure": {"cell": {"a": 3.902, "c": 15.117}, "sites": [["Rb", "1a", 0, 0, 0], ["Ca", "2g", 0, 0, 0.3501], ["Ta", "1d", 0.5, 0.5, 0.5], ["Ta", "2h", 0.5, 0.5, 0.219], ["O", "2e", 0, 0.5, 0.5], ["O", "2h", 0.5, 0.5, 0.1014], ["O", "2h", 0.5, 0.5, 0.371], ["O", "4i", 0, 0.5, 0.2472]], "relaxed_in": "r²SCAN", "starting_structure": "a measured one from the Crystallography Open Database"}, "ground_state": {"method": "r²SCAN", "program": "our DFT code", "energy_above_hull_meV_per_atom": 38, "magnetic_order": "none"}, "notes_on_the_results": {"notes": ["The highest energy at which Rb 4p holds most of the states is −8.51 eV, and the next band begins 2.40 eV above that."]}, "run_times": {"this_property": ["Our DFT code, r²SCAN single point with density of states, 2 runs (16 atoms, 147 k-points, 784-point k-mesh for the density of states): 13 to 15 s each on 16 vCPUs (AMD EPYC).", "Of these, the runs added for the analysis of the shells (methods run: r²SCAN) used 3.5 vCPU-minutes.", "Of these, the runs added for the analysis of the band edges (methods run: r²SCAN) used 4.0 vCPU-minutes.", "A calculation may also rest on runs that weren't added for it."]}}